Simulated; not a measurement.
{"formula": "Mg6Cu2In", "space_group": "Immm", "property": "optical response and colour of a metal", "method": {"name": "r²SCAN", "program": "dft", "known_error": "In our tests on 21 metals, its reflectance near 633 nm missed the measured one by 4 percentage points in the median, but by 19 to 28 in copper, TiN and AuAl₂, and in an earlier test by 38 in VN."}, "notes": ["The spectrum is that of independent particles, without local fields or spin–orbit coupling. The free electrons' damping isn't calculated, but taken as 0.1 eV. The transitions between bands are smeared by 0.1 eV, and their lifetimes, which would smooth peaks and dips, are left out.", "A reflectance is a flat surface's at normal incidence, and the colour is that of its mirror reflection in daylight. They and ε are means over polarisations. The film is free-standing and has that mean ε, and the sunlight is AM1.5G. The sphere is far smaller than the wavelength, and a value for a range is a mean over photon energy.", "r²SCAN puts the filled d bands of Cu too high, so any transitions from them begin too low, in a true metal by some tenths of an eV.", "The lowest plasmon is taken as the first energy at which ε₁ rises through zero with an ε₂ under 2, or under 5 if that zero is sharp. The strongest peak of energy loss can lie far higher. Over 8 eV ε₁ often grazes zero, so the plasmon can be many eV wide, and another zero could have counted. Its energy hasn't been tested against measurement."], "structure": {"cell": {"a": 8.296, "b": 8.805, "c": 9.72}, "sites": [["Mg", "8l", 0, 0.1936, 0.1697], ["Mg", "8m", 0.2953, 0, 0.2484], ["Mg", "8n", 0.312, 0.2891, 0], ["Cu", "4e", 0.1619, 0, 0], ["Cu", "4i", 0, 0, 0.3761], ["In", "2b", 0, 0.5, 0.5], ["In", "2d", 0.5, 0, 0.5]], "relaxed_in": "r²SCAN", "starting_structure": "a calculated one from the Alexandria database"}, "values": {"unscreened_plasma_energy_of_free_electrons_eV": 4.89, "least_unscreened_plasma_energy_over_polarisations_eV": 4.73, "polarisation_of_plasmon_and_onset": "none, as they are those of the mean ε", "lowest_plasmon_eV": 11.28, "interband_onset_eV": null, "reflectance_percent": {"450 nm": 82, "550 nm": 84, "633 nm": 84, "650 nm": 84}, "permittivity_at_633_nm": {"ε1": -29, "ε2": 17}, "interband_ε2": {"0.5 eV": 141, "0.75 eV": 128, "1 eV": 80, "1.25 eV": 46, "1.5 eV": 34, "2 eV": 15, "3 eV": 5.2, "5 eV": 1.8}, "plasmonic_quality_−ε1/ε2_at_633_nm": 1.7, "colour_CIELAB": {"L*": 93, "a*": -1, "b*": 1, "C*": 1}, "sunlight_absorbed_by_an_opaque_piece_percent": 17, "daylight_through_a_10_nm_film_percent": 21, "width_of_hyperbolic_range_eV": 0.0, "absorption_of_a_small_sphere_in_water_um2_per_um3": {"400 to 700 nm": 8.9, "700 to 1350 nm": 1.9}, "mean_interband_ε2_from_800_to_2500_nm": 83}, "ground_state": {"method": "r²SCAN", "program": "dft", "energy_above_hull_meV_per_atom": 22, "magnetic_order": "none"}, "notes_on_the_results": {"notes": ["The free electrons' plasma energy is 4.89 eV (4.8 along a, 5.1 along b and 4.7 along c). With the transitions between bands, the lowest plasmon lies at 11.28 eV, where the mean ε₁ rises through zero and ε₂, with the free electrons' part, is 0.36.", "The mean ε₂ of the transitions between bands is already over 1 at 0.3 eV, the lowest energy that is looked at, so no onset is given. A clear window, in which it stays under 1 just above the plasmon, is looked for only where the plasmon lies under 5 eV.", "At 633 nm, depending on the polarisation, it reflects 85% along a, 82% along b and 85% along c, a contrast of 3 points.", "The absorption of a small sphere of it in water has no strong, clear peak between 0.5 and 5 eV, but rises to 243 μm² per μm³ by 5 eV. The sphere's plasmon needs ε₁ near −3.5 and a small ε₂."]}, "run_times": {"this_property": ["r²SCAN single point with independent-particle optics (18 atoms, 192 k-points, 48-point k-mesh for the optics, 216 bands, k·p interpolation between the k-points): 71 s on 16 vCPUs (AMD EPYC)."]}}